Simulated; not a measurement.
{"title": "A matched pair for the selective deposition of HfO₂: Hf(NMe₂)₄, with SiMe₃Cl as the inhibitor, on W(110) and on Si₃N₄", "precursor": "Hf(NMe₂)₄ [tetrakis(dimethylamido)hafnium]", "inhibitor": "SiMe₃Cl [chlorotrimethylsilane]", "co-reactant": "H₂O [water]", "series": ["Selective deposition: Hf(NMe₂)₄ [tetrakis(dimethylamido)hafnium], after each inhibitor, on two surfaces. The first is bare W(110), and the second is amorphous Si₃N₄ with 4.3 NH₂ and 4.3 NH per nm²"], "method": "Plane-wave PAW DFT, on periodic slabs. Learned potentials quenched any glass and proposed the poses and paths, and r²SCAN+rVV10 refined the lowest, so it gives the structures, bond lengths and charges. The other functionals' energies are single points on those structures, with hybrids only where the slab has a gap. A lower pose or path may exist, and only a few sorts of first reaction were searched. On a layer those were up to three sorts at what is left of the surface, and one attack on the inhibitor.", "known_errors": "Such calculations failed our test of whether they predict a measured selectivity. A kinetic rule, which we fixed beforehand, turned their energies into a call of growth on one surface, on the other, or with no selectivity. It was right for 22 of 50 published cases (44%), where always saying “no selectivity” is right for 25. Of the 25 selective cases it got 6 and had 3 backwards, and it called 9 of the other 25 selective. Where all the functionals agreed it was right for 19 of 38. On 24 further cases it got 11, as does that same guess. This tests the slabs, the energies and that rule together, and says nothing of any one energy's accuracy. The simpler comparisons of rates that are given here weren't tested themselves, and neither they nor the methods' agreement should be read as a forecast of whether or where a film grows. Each surface is one small, ideal patch, which is taken to stay as it is. A rate is that of the most reactive site that was found, however scarce, so a face with few such sites can seem as reactive as one with many. Steps, grain boundaries, dirt, later reactions, the precursor's decomposition in the gas and the growth of nuclei are left out, so a ratio of first steps' rates isn't a film's selectivity. This method's transition states missed our check against measurements: r²SCAN+rVV10 put 18 of 19, mostly of small molecules on silicon and metals, lower against the gas than experiments do, and was off by 0.38 eV on average (76% of their mean size, or 3.7 decades in a rate at 250 °C), and rev-vdW-DF2 by 0.30 eV (59%). A second check judged r²SCAN+rVV10's mean errors by pass marks that we fixed beforehand. Its measurements are mostly of small molecules, and its desorptions mostly of weakly bound ones, near 200 K. The 55 free-energy barriers to desorption from metals were 22% off, mostly too high, which passes, but is no better than guessing one value for all (rev-vdW-DF2 was 30% off, mostly too low, and misses). Without Au and Ag r²SCAN+rVV10's error is 32%, which would miss. The 31 on bare oxides and graphite were 18% off, which passes (rev-vdW-DF2 was 29% off, and misses). The 20 prefactors of desorption were 1.5 decades off, mostly too high, which only just passes, but is no better than guessing one value for all. The 16 free-energy barriers to a first reaction on metals were 26% off, mostly too low, which misses (rev-vdW-DF2 was 26% off, mostly too low, and misses). The 14 free-energy barriers to a layer's decomposition on metals were 51% off, mostly too high, which misses, and is no better than guessing one value for all (rev-vdW-DF2 was 50% off, and misses). The worst was four times too high, in a perfect layer that left its fragments no free site, and 3 more layers gave no value. The 10 chances that a precursor reacts at a collision were 4.2 decades off, too high in 8, which misses, and is no better than guessing one value for all (rev-vdW-DF2 was 4.0 decades off, too high in 8, and misses). About half of those references are our estimates from the dose that saturates a face, whereas the calculation is for its best site. The 12 chances that H₂ or CH₄ reacts at a collision with a metal were 1.6 decades off, too high in 12, which passes (rev-vdW-DF2 was 1.0 decades off, too high in 10, and passes). The 43 full layers' densities were 27% off, which misses. On metals the outcome was right for 42 of 43 molecules that react on heating, and 18 of 27 that leave whole, which misses. Another 5 of its slowest cases hadn't ended. No rate was checked for a precursor of Mo, Ru or Hf, on a native oxide, or for any precursor on a layer. The Si₃N₄ slab isn't in its lowest form. The values here count from the slab as it was prepared, unless they say otherwise.", "definitions": "Energies are electronic ones, in eV, with no zero-point term. A binding energy, a top and a reaction energy count from the surface and the molecule apart, and are negative where they lie lower. A reaction's top is its highest saddle, or what stands in for one, and its products may lie higher still. Its barrier is that top above the whole molecule's bound state, as it's given. No barrier was searched between that state and the gas or a path's start, so the desorption barrier is taken as the binding's size. A reaction's values are those of the site where its path was followed, and its product may lie lower at another. A table of the fastest reaction's rates takes each method's own fastest at each temperature. But on a layer each reaction's way in from the gas was followed too, and gives the top where it's the harder step. A layer's loss counts from the intact layer, with any co-reactant apart. It's that of one of the better-held molecules, so a weaker one may go sooner, and the last ones later. A method that has no value for it is given r²SCAN+rVV10's in the fates. Those and the uptakes are a freshly dosed layer's, before any co-reactant. A star marks what is bound to the surface, and ·H a molecule or ligand that has taken up a hydrogen.", "rates": {"about": "Rates are by transition-state theory, from each named method's energies on r²SCAN+rVV10's structures, with a value for each temperature. The spread is the range of the methods' logarithms. rev-vdW-DF2 and optB88-vdW are close kin, so their agreement shows little. Gases are ideal, with their translation, rigid rotation, symmetry number and spin. Calculated vibrations are r²SCAN+rVV10's harmonic ones, of the whole molecule and of the surface's light atoms that it engages. A small imaginary one counts as real, and any under 50 cm⁻¹ is raised to that. Estimated vibrations come from a rule of ours, which turns a gas's rigid motions into soft vibrations and is fitted to calculated ones, so their prefactors are only typical ones. On 919 calculated states, most of them outside that fit, it misses the free energy's thermal part by 12% on average (about 13-fold in a rate at 280 °C), and by far more with bulky ligands, so it's shifted to match a like calculated state where there is one. For a bulky precursor that is bonded or reacting on an insulator's layer, that shift instead comes from fits of ours to how tightly its structure is held, made on about 4,000 calculated states. With each face left out in turn, they miss those states' thermal part by 5% on average (about threefold in a rate at 250 °C). They're less sure in the most crowded states, and at a top that is no saddle. On a conductor's layer the same fits are used, and are less sure, since they were made on insulators. They're corrected there by half of their mean miss on the clean face, for that precursor or else for others. Every site is taken to cover 0.2 nm², to match the calculated one, to ignore its neighbours and to trap each molecule that strikes it while it's empty. Desorption follows from that by detailed balance. “At once” marks a constant over kT/h, about 10¹³ s⁻¹, where this theory fails and no spread is given. A reaction's rate is how fast an unreacted site is converted for good, if that were its only reaction. A product can fall back until its by-product leaves, or until a further step uses it up, which is assumed to take a second. Only the time that a site spends unreacted is counted, so a rate can exceed that step's. A layer's group that leaves as a molecule counts as lost only once it's in the gas. An H atom that splits off an arriving molecule on a metal is assumed not to return. The rate includes the wait for a molecule, so it can't exceed the collisions, and methods that all reach that limit may still differ on the barrier. Tunnelling, other conformers and a weakly bound molecule's free gliding are left out, so the spread isn't the whole error. These are single steps on an ideal face, and not rates of growth.", "celsius": [150, 250, 350], "pressures_Pa": {"precursor": 10, "inhibitor": 100, "co-reactant": 100}}, "surfaces": {"W(110)": {"is": "bare W(110)", "work_function_eV": {"r²SCAN+rVV10": 4.99}}, "Si₃N₄": {"is": "amorphous Si₃N₄ with 4.3 NH₂ and 4.3 NH per nm²", "note": "This is one patch of 1.2 nm² of one glass, whose sites differ from each other and from other patches'. Its top has tetrahedra that share an edge, which may be unusually reactive.", "slab's_band_edges_from_the_vacuum_eV": {"r²SCAN+rVV10": {"highest_filled": -4.53, "lowest_empty": -0.76}, "HSE06-D3(BJ)": {"highest_filled": -5.15, "lowest_empty": -0.75}}}}, "precursor_on_the_clean_surfaces": {"W(110)": {"cell": "1.13 nm², 64 atoms before the gas, 3×3 k-points and 510 eV", "whole_molecule": {"held_by": "3 bonds between its Hf and the face's W and 3 bonds between its N and the face's W", "shortest_distances_Å": {"its Hf to the face's W": 2.97, "its N to the face's W": 2.3}, "its_most_stretched_bond": "Hf–N, by 7%", "bader_charge_of_the_bound_molecule_e": -0.37, "binding_energy_eV": {"r²SCAN+rVV10": -4.02, "rev-vdW-DF2": -3.41, "optB88-vdW": -3.36, "spread": "0.66 eV (16%)"}, "vibrations": "calculated", "desorption": {"log10_prefactor_per_second_at_250_C": 23.8, "log10_rate_constant_per_second": {"r²SCAN+rVV10": [-23.7, -14.6, -8.5], "rev-vdW-DF2": [-16.6, -8.8, -3.6], "optB88-vdW": [-15.9, -8.3, -3.2], "spread": [7.8, 6.3, 5.3]}}}, "fastest_reaction_by_r²SCAN+rVV10_at_250_C": {"equation": "Hf(NMe₂)₄ → C₈H₂₃HfN₄* + H*, by C–H scission", "sort": "scission of one of its C–H bonds", "lengths_at_its_top_Å": {"C–H, parting": 1.48}, "bader_charge_of_the_gas's_atoms_at_its_end_e": -1.24, "barrier_eV": {"r²SCAN+rVV10": 0.4, "rev-vdW-DF2": 0.37, "optB88-vdW": 0.44, "spread": "0.07 eV (18%)"}, "top_eV": {"r²SCAN+rVV10": -3.62, "rev-vdW-DF2": -3.04, "optB88-vdW": -2.92, "spread": "0.70 eV (19%)"}, "reaction_energy_eV": {"r²SCAN+rVV10": -4.89, "rev-vdW-DF2": -4.13, "optB88-vdW": -3.96, "spread": "0.93 eV (19%)"}, "vibrations": "calculated", "log10_prefactor_per_second_at_250_C": 13.2}, "log10_rate_of_the_fastest_reaction_per_site_per_second": {"r²SCAN+rVV10": [4.1, 4.1, 4.0], "rev-vdW-DF2": [4.1, 4.1, 4.0], "optB88-vdW": [4.1, 4.1, 4.0], "spread": [0.0, 0.0, 0.0]}, "other_reactions": [{"equation": "Hf(NMe₂)₄ → Hf(NMe₂)₃* + NMe₂*", "doubts": ["Some of these results are doubtful; see the notes after them."], "r²SCAN+rVV10": {"reaction_energy_eV": -4.24}, "notes_on_the_results": {"doubts": ["At 250 °C its product mostly falls back.", "One of its bonds parts where no saddle was located, so its saddle is that of another stage."]}}]}, "Si₃N₄": {"cell": "1.16 nm², 105 atoms before the gas, 1×1 k-points and 510 eV", "doubts": ["Some of these results are doubtful; see the notes after them."], "whole_molecule": {"held_by": "1 bond between its N and the face's Si and 2 bonds between its Hf and the face's N", "shortest_distances_Å": {"its N to the face's Si": 1.94, "its Hf to the face's N": 2.43}, "its_most_stretched_bond": "Hf–N, by 20%", "bader_charge_of_the_bound_molecule_e": -0.08, "binding_energy_eV": {"r²SCAN+rVV10": -1.25, "rev-vdW-DF2": -0.98, "optB88-vdW": -1.29, "HSE06-D3(BJ)": -1.34, "ωB97M-V": -1.46, "spread": "0.48 eV (38%)"}, "vibrations": "calculated", "desorption": {"log10_prefactor_per_second_at_250_C": 23.6, "log10_rate_constant_per_second": {"r²SCAN+rVV10": [10.5, 13.0, "at once"], "rev-vdW-DF2": ["at once", "at once", "at once"], "optB88-vdW": [9.9, 12.6, "at once"], "HSE06-D3(BJ)": [9.3, 12.1, "at once"], "ωB97M-V": [7.9, 10.9, 13.0]}}}, "fastest_reaction_by_r²SCAN+rVV10_at_250_C": {"equation": "N–H* + Hf(NMe₂)₄ → N–Hf(NMe₂)₃* + HNMe₂", "doubts": ["Some of these results are doubtful; see the notes after them."], "sort": "exchange of its NMe₂ with the face's N–H", "lengths_at_its_top_Å": {"N–H, parting": 1.32, "H–N, forming": 1.27, "Hf–N, forming": 2.56}, "barrier_eV": {"r²SCAN+rVV10": 0.34, "rev-vdW-DF2": 0.35, "optB88-vdW": 0.35, "HSE06-D3(BJ)": 0.41, "ωB97M-V": 0.47, "spread": "0.13 eV (38%)"}, "top_eV": {"r²SCAN+rVV10": -0.91, "rev-vdW-DF2": -0.63, "optB88-vdW": -0.94, "HSE06-D3(BJ)": -0.93, "ωB97M-V": -0.99, "spread": "0.36 eV (40%)"}, "reaction_energy_with_the_by_product_in_the_gas_eV": {"r²SCAN+rVV10": -0.33, "rev-vdW-DF2": -0.21, "optB88-vdW": -0.4, "HSE06-D3(BJ)": -0.52, "ωB97M-V": -0.39, "spread": "0.31 eV (94%)"}, "the_same_with_the_product_settled_to_a_lower_form_which_the_rates_do_not_use_eV": {"r²SCAN+rVV10": -1.11, "rev-vdW-DF2": -0.92, "optB88-vdW": -1.14, "HSE06-D3(BJ)": -1.28, "ωB97M-V": -1.27, "spread": "0.36 eV (32%)"}, "desorption_barrier_of_the_by_product_eV": {"r²SCAN+rVV10": 0.65, "rev-vdW-DF2": 0.51, "optB88-vdW": 0.64, "HSE06-D3(BJ)": 0.53, "ωB97M-V": 0.73, "spread": "0.22 eV (34%)"}, "vibrations": "calculated", "log10_prefactor_per_second_at_250_C": 13.1, "notes_on_the_results": {"doubts": ["A neighbouring proton served, and at the path's end its group hasn't got the reacting group's own in return.", "On its path the molecule comes near its periodic image, so the values include that contact."]}}, "log10_rate_of_the_fastest_reaction_per_site_per_second": {"r²SCAN+rVV10": [3.3, 1.8, 0.5], "rev-vdW-DF2": [0.6, -0.8, -1.7], "optB88-vdW": [3.8, 2.1, 0.8], "HSE06-D3(BJ)": [3.8, 2.1, 0.7], "ωB97M-V": [3.9, 2.6, 1.1], "spread": [3.3, 3.4, 2.8]}, "other_reactions": [{"equation": "Hf(NMe₂)₄ → HfC₈H₂₄N₄*, with new covalent bonds, with further changes of bonds", "doubts": ["Some of these results are doubtful; see the notes after them."], "r²SCAN+rVV10": {"reaction_energy_eV": -2.14}, "notes_on_the_results": {"doubts": ["Bonds other than its own changed too, and the energies include that.", "Its reaction energy is that of a lower form of the product, to which no way was calculated."]}}], "notes_on_the_results": {"doubts": ["The bound molecule has a bond far longer than in the gas (Hf–N, by 20%), so it's only loosely called whole."]}}}, "inhibitor_on_the_clean_surfaces": {"W(110)": {"cell": "1.13 nm², 64 atoms before the gas, 3×3 k-points and 510 eV", "whole_molecule": {"held_by": "1 bond between its Cl and the face's W", "shortest_distances_Å": {"its Cl to the face's W": 2.64}, "its_most_stretched_bond": "Si–Cl, by 3%", "bader_charge_of_the_bound_molecule_e": -0.03, "binding_energy_eV": {"r²SCAN+rVV10": -0.8, "rev-vdW-DF2": -0.66, "optB88-vdW": -0.73, "spread": "0.14 eV (18%)"}, "vibrations": "calculated", "desorption": {"log10_prefactor_per_second_at_250_C": 15.9, "log10_rate_constant_per_second": {"r²SCAN+rVV10": [7.5, 9.1, 10.2], "rev-vdW-DF2": [9.1, 10.4, 11.3], "optB88-vdW": [8.3, 9.8, 10.7], "spread": [1.6, 1.3, 1.1]}}}, "fastest_reaction_by_r²SCAN+rVV10_at_250_C": {"equation": "SiMe₃Cl → C₃H₈ClSi* + H*, by C–H scission", "sort": "scission of one of its C–H bonds", "lengths_at_its_top_Å": {"C–H, parting": 1.48}, "bader_charge_of_the_gas's_atoms_at_its_end_e": -1.09, "barrier_eV": {"r²SCAN+rVV10": 0.57, "rev-vdW-DF2": 0.58, "optB88-vdW": 0.68, "spread": "0.11 eV (19%)"}, "top_eV": {"r²SCAN+rVV10": -0.23, "rev-vdW-DF2": -0.08, "optB88-vdW": -0.05, "spread": "0.18 eV (78%)"}, "reaction_energy_eV": {"r²SCAN+rVV10": -1.8, "rev-vdW-DF2": -1.44, "optB88-vdW": -1.33, "spread": "0.47 eV (26%)"}, "vibrations": "calculated and estimated", "log10_prefactor_per_second_at_250_C": 12.2}, "log10_rate_of_the_fastest_reaction_per_site_per_second": {"r²SCAN+rVV10": [4.9, 4.3, 3.9], "rev-vdW-DF2": [3.2, 2.9, 2.7], "optB88-vdW": [2.9, 2.6, 2.4], "spread": [2.0, 1.7, 1.5]}, "other_reactions": [{"equation": "SiMe₃Cl → SiMe₃* + Cl*", "doubts": ["Some of these results are doubtful; see the notes after them."], "r²SCAN+rVV10": {"reaction_energy_eV": -2.56}, "notes_on_the_results": {"doubts": ["Its reaction energy is that of a lower form of the product, to which no way was calculated."]}}, {"equation": "SiMe₃Cl → SiC₃H₉* + Cl*", "doubts": ["Some of these results are doubtful; see the notes after them."], "r²SCAN+rVV10": {"reaction_energy_eV": -2.56}, "notes_on_the_results": {"doubts": ["Its reaction energy is that of a lower form of the product, to which no way was calculated."]}}]}, "Si₃N₄": {"cell": "1.16 nm², 105 atoms before the gas, 1×1 k-points and 510 eV", "whole_molecule": {"held_by": "no bond or hydrogen bond, going by distances", "shortest_distances_Å": {"its Cl to the face's H": 2.7}, "bader_charge_of_the_bound_molecule_e": 0.0, "binding_energy_eV": {"r²SCAN+rVV10": -0.55, "rev-vdW-DF2": -0.52, "optB88-vdW": -0.67, "HSE06-D3(BJ)": -0.66, "ωB97M-V": -0.61, "spread": "0.15 eV (27%)"}, "vibrations": "calculated", "desorption": {"log10_prefactor_per_second_at_250_C": 16.1, "log10_rate_constant_per_second": {"r²SCAN+rVV10": [10.8, 11.8, 12.5], "rev-vdW-DF2": [11.2, 12.2, 12.8], "optB88-vdW": [9.4, 10.7, 11.6], "HSE06-D3(BJ)": [9.5, 10.8, 11.6], "ωB97M-V": [10.1, 11.3, 12.0], "spread": [1.8, 1.5, 1.2]}}}, "fastest_reaction_by_r²SCAN+rVV10_at_250_C": {"equation": "N–H* + SiMe₃Cl → N–SiMe₃* + HCl", "sort": "exchange of its Cl with the face's N–H", "lengths_at_its_top_Å": {"N–H, parting": 1.02, "Si–Cl, parting": 2.52, "Si–N, forming": 2.01}, "barrier_eV": {"r²SCAN+rVV10": 0.92, "rev-vdW-DF2": 0.92, "optB88-vdW": 0.92, "HSE06-D3(BJ)": 0.91, "ωB97M-V": 1.06, "spread": "0.15 eV (16%)"}, "top_eV": {"r²SCAN+rVV10": 0.37, "rev-vdW-DF2": 0.4, "optB88-vdW": 0.25, "HSE06-D3(BJ)": 0.25, "ωB97M-V": 0.45, "spread": "0.20 eV (54%)"}, "reaction_energy_with_the_by_product_in_the_gas_eV": {"r²SCAN+rVV10": 0.16, "rev-vdW-DF2": 0.14, "optB88-vdW": 0.01, "HSE06-D3(BJ)": -0.01, "ωB97M-V": 0.04, "spread": "0.17 eV (106%)"}, "vibrations": "calculated", "log10_prefactor_per_second_at_250_C": 10.4, "notes_on_the_results": {"doubts": ["At its path's end the HCl has given its proton to another atom, so its desorption energy includes its forming again."]}}, "log10_rate_of_the_fastest_reaction_per_site_per_second": {"r²SCAN+rVV10": [-6.1, -5.0, -4.3], "rev-vdW-DF2": [-6.5, -5.4, -4.6], "optB88-vdW": [-4.7, -3.9, -3.4], "HSE06-D3(BJ)": [-4.7, -3.9, -3.3], "ωB97M-V": [-7.0, -5.8, -5.0], "spread": [2.3, 1.9, 1.7]}}}, "inhibitor_layers": {"W(110)": {"form": "a layer of SiC₃H₉ and Cl from SiMe₃Cl, held by Si–W bonds (SiMe₃Cl → SiC₃H₉* + Cl*)", "doubts": ["Some of these results are doubtful; see the notes after them."], "molecules_in_the_cell": 3, "molecules_per_nm2": 2.0, "height_Å": 4.4, "bonds_to_the_face_of_its_largest_fragment": {"Si–W": {"for_each_molecule": 3.0, "mean_Å": 2.71}, "C–W": {"for_each_molecule": 2.0, "mean_Å": 2.65}}, "share_of_the_face_hidden_from_above": 0.83, "widest_opening_from_above_Å": 2.1, "widest_opening_with_one_missing_Å": 5.0, "energy_of_adding_the_first_eV": {"r²SCAN+rVV10": -2.41, "rev-vdW-DF2": -2.08, "optB88-vdW": -1.95, "spread": "0.46 eV (19%)"}, "loss_by_heat": {"equation": "C₃H₉Si* → CH₃* + C₂H₆Si*", "doubts": ["Only the scission of one of each molecule's Si–C bonds was searched. Its other bonds may part far sooner.", "Some of these results are doubtful; see the notes after them."], "top_eV": {"r²SCAN+rVV10": 0.7, "rev-vdW-DF2": 0.67, "optB88-vdW": 0.7, "spread": "0.03 eV (4%)"}, "reaction_energy_eV": {"r²SCAN+rVV10": 0.49, "rev-vdW-DF2": 0.47, "optB88-vdW": 0.51, "spread": "0.04 eV (8%)"}, "vibrations": "calculated and estimated", "log10_rate_of_crossing_its_top_per_molecule_per_second": {"r²SCAN+rVV10": [4.9, 6.5, 7.6], "rev-vdW-DF2": [5.3, 6.8, 7.8], "optB88-vdW": [5.0, 6.5, 7.6], "spread": [0.4, 0.3, 0.2]}, "notes_on_the_results": {"doubts": ["By r²SCAN+rVV10 at 250 °C its product mostly falls back, so its rate of crossing is an upper limit on its decomposing by this path.", "In C₃H₉Si* → CH₃* + C₂H₆Si* nothing was followed to the gas. Its products lie where the path ended, which may be far above their lowest places. So the molecule may decompose nearly as fast as it crosses that top."]}}, "loss_by_H₂O": {"equation": "C₃H₉Si* + H₂O → C₃H₁₀Si + OH*", "doubts": ["Some of these results are doubtful; see the notes after them."], "reaction_energy_with_the_by_product_in_the_gas_eV": {"r²SCAN+rVV10": 0.21, "rev-vdW-DF2": 0.05, "optB88-vdW": -0.09, "spread": "0.30 eV (143%)"}, "vibrations": "calculated", "log10_rate_per_molecule_per_second": {"r²SCAN+rVV10": [-8.9, -3.6, -0.1], "rev-vdW-DF2": [-4.5, -0.1, 2.9], "optB88-vdW": [-3.1, 1.1, 3.5], "spread": [5.8, 4.7, 3.6]}, "notes_on_the_results": {"doubts": ["Its path passes through a minimum at -2.02 eV in r²SCAN+rVV10, and its rate includes the wait there, with another state's vibrations standing in for that minimum's.", "This is of H₂O's binding. The face has rearranged under the bound molecule, in that 3 of its W–Cl bonds parted. The binding includes that, and no barrier to it was searched for."]}}, "notes_on_the_results": {"doubts": ["The program warned of the cell with 1 molecule (density in vacuum).", "The program warned of the cell with 2 molecules (density in vacuum).", "The program warned of the cell with 3 molecules (density in vacuum).", "The program warned of the cell with 4 molecules (density in vacuum).", "The program warned of the layer with a hole (density in vacuum)."]}}, "Si₃N₄": {"form": "a layer of SiC₃H₉ from SiMe₃Cl, held by Si–N bonds, in place of some of the face's H (SiMe₃Cl + H* → SiC₃H₉* + HCl)", "molecules_in_the_cell": 3, "molecules_per_nm2": 2.6, "height_Å": 3.5, "bonds_to_the_face": {"Si–N": {"for_each_molecule": 1.0, "mean_Å": 1.74}}, "share_of_the_face_hidden_from_above": 0.77, "widest_opening_from_above_Å": 3.9, "widest_opening_with_one_missing_Å": 4.4, "face's_protons_left_in_the_cell": {"N–H": 12}, "energy_of_adding_the_first_eV": {"r²SCAN+rVV10": 0.16, "rev-vdW-DF2": 0.14, "optB88-vdW": 0.01, "HSE06-D3(BJ)": -0.01, "ωB97M-V": 0.04, "spread": "0.17 eV (106%)"}, "notes_on_the_results": {"doubts": ["By r²SCAN+rVV10 this form wouldn't be taken up in 100 s at 100 Pa and then stay for a second, between 100 and 300 °C, so the layer may not form.", "At 200 °C, with the inhibitor at 100 Pa and what it gives off at 0.1 Pa, this layer's free energy is about 0.4 eV a cell above that of a layer of 2 molecules, by r²SCAN+rVV10 and a lone molecule's thermal terms. So it would fill only with more of the inhibitor, or less of that gas."]}}}, "precursor_on_a_full_layer": {"W(110)": {"note": "These take the layer as given, though r²SCAN+rVV10 doesn't show it to stay at 150 or 250 or 350 °C.", "cell": "1.48 nm², with 126 atoms in the slab and its layer, 2×2 k-points and a cutoff of 510 eV", "doubts": ["Some of these results are doubtful; see the notes after them."], "whole_molecule": {"held_by": "no bond or hydrogen bond, going by distances", "shortest_distances_Å": {"its H to an inhibitor's H": 2.23}, "height_of_its_Hf_above_the_undisturbed_layer's_highest_heavy_atom_Å": 2.8, "bader_charge_of_the_bound_molecule_e": -0.01, "binding_energy_eV": {"r²SCAN+rVV10": -0.95, "rev-vdW-DF2": -0.83, "optB88-vdW": -1.14, "spread": "0.31 eV (33%)"}, "vibrations": "estimated", "desorption": {"log10_prefactor_per_second_at_250_C": 19.1, "log10_rate_constant_per_second": {"r²SCAN+rVV10": [9.1, 11.0, 12.3], "rev-vdW-DF2": [10.5, 12.2, "at once"], "optB88-vdW": [6.9, 9.2, 10.8], "spread": [3.6, 3.0, null]}}}, "fastest_reaction_by_r²SCAN+rVV10_at_250_C": {"equation": "Hf(NMe₂)₄ → C₈H₂₃HfN₄* + H*, by C–H scission", "doubts": ["Some of these results are doubtful; see the notes after them."], "sort": "scission of one of its C–H bonds", "lengths_at_its_top_Å": {"C–H, parting": 1.75}, "barrier_eV": {"r²SCAN+rVV10": 0.94, "rev-vdW-DF2": 0.97, "optB88-vdW": 1.0, "spread": "0.06 eV (6%)"}, "top_eV": {"r²SCAN+rVV10": -0.01, "rev-vdW-DF2": 0.14, "optB88-vdW": -0.13, "spread": "0.27 eV"}, "reaction_energy_eV": {"r²SCAN+rVV10": -0.34, "rev-vdW-DF2": -0.14, "optB88-vdW": -0.43, "spread": "0.29 eV (85%)"}, "vibrations": "estimated", "log10_prefactor_per_second_at_250_C": 11.4, "notes_on_the_results": {"doubts": ["By r²SCAN+rVV10 at 250 °C its H could return within a second, so its rate holds only if that H is carried off.", "Its product has a HfC₈H₂₃N₄ with no bond to the face or the layer. Whether that would stay wasn't calculated.", "The search moved inhibitors by up to 1.7 Å across the face, and the energies include that. No barrier to those moves was calculated, so the layer may block more than this shows."]}}, "log10_rate_of_the_fastest_reaction_per_site_per_second": {"r²SCAN+rVV10": [-2.6, -2.8, -3.0], "rev-vdW-DF2": [-4.4, -4.3, -4.2], "optB88-vdW": [-1.1, -1.7, -2.0], "spread": [3.3, 2.6, 2.2]}, "notes_on_the_results": {"doubts": ["The search moved inhibitors by up to 1.7 Å across the face, and the energies include that. No barrier to those moves was calculated, so the layer may block more than this shows."]}}, "Si₃N₄": "It wasn't calculated, since this layer isn't shown to stay at any of these temperatures, by any of the methods."}, "precursor_on_a_layer_with_one_molecule_missing": {"W(110)": {"note": "These take the layer as given, though r²SCAN+rVV10 doesn't show it to stay at 150 or 250 or 350 °C.", "cell": "1.48 nm², with 112 atoms in the slab and its layer, 2×2 k-points and a cutoff of 510 eV", "doubts": ["Some of these results are doubtful; see the notes after them."], "not_searched": ["No further reaction was searched, since in the learned potential the precursor reacts freely with the face itself."], "whole_molecule": {"held_by": "bonding of its Hf to the face's W and bonding of its N to the face's W", "shortest_distances_Å": {"its Hf to the face's W": 2.97}, "height_of_its_Hf_above_the_undisturbed_layer's_highest_heavy_atom_Å": -0.7, "bader_charge_of_the_bound_molecule_e": -0.31, "binding_energy_eV": {"r²SCAN+rVV10": -2.42, "rev-vdW-DF2": -2.01, "optB88-vdW": -2.23, "spread": "0.41 eV (17%)"}, "vibrations": "estimated", "desorption": {"log10_prefactor_per_second_at_250_C": 24.4, "log10_rate_constant_per_second": {"r²SCAN+rVV10": [-3.6, 1.7, 5.4], "rev-vdW-DF2": [1.3, 5.7, 8.7], "optB88-vdW": [-1.4, 3.6, 6.9], "spread": [4.9, 4.0, 3.3]}}}, "fastest_reaction_by_r²SCAN+rVV10_at_250_C": {"equation": "Hf(NMe₂)₄ → C₈H₂₃HfN₄* + H*, by C–H scission", "doubts": ["Some of these results are doubtful; see the notes after them."], "sort": "scission of one of its C–H bonds", "lengths_at_its_top_Å": {"C–H, parting": 1.49}, "barrier_eV": {"r²SCAN+rVV10": 0.41, "rev-vdW-DF2": 0.39, "optB88-vdW": 0.48, "spread": "0.09 eV (22%)"}, "top_eV": {"r²SCAN+rVV10": -2.01, "rev-vdW-DF2": -1.62, "optB88-vdW": -1.75, "spread": "0.39 eV (19%)"}, "reaction_energy_eV": {"r²SCAN+rVV10": -2.84, "rev-vdW-DF2": -2.28, "optB88-vdW": -2.33, "spread": "0.56 eV (20%)"}, "vibrations": "estimated", "log10_prefactor_per_second_at_250_C": 13.2, "notes_on_the_results": {"doubts": ["Its saddle wasn't followed down to the reactants and the products.", "The search moved inhibitors by up to 3.0 Å across the face, and the energies include that. No barrier to those moves was calculated, so the layer may block more than this shows."]}}, "log10_rate_of_the_fastest_reaction_per_site_per_second": {"r²SCAN+rVV10": [4.1, 4.1, 4.0], "rev-vdW-DF2": [4.1, 4.1, 4.0], "optB88-vdW": [4.1, 4.1, 4.0], "spread": [0.0, 0.0, 0.0]}, "notes_on_the_results": {"doubts": ["The search moved inhibitors by up to 3.1 Å across the face, and the energies include that. No barrier to those moves was calculated, so the layer may block more than this shows."]}}, "Si₃N₄": "It wasn't calculated, since this layer isn't shown to stay at any of these temperatures, by any of the methods."}, "comparison": {"about": "These are calculated steps on ideal slabs, and no forecast of whether or where a film grows, even where the methods agree. A rule that we built on such steps called 22 of 50 published cases of selective deposition rightly (44%), where always saying “no selectivity” gets 25. What follows comes from the same states as the rates above. The precursor's uptake is how often an empty site gains it for at least a second. Where the bound molecule stays that long, every collision is assumed to count, less any that a calculated saddle before that state turns back. Otherwise it's the collisions times the chance of its likeliest reaction that leaves its central atom there. It has a range where a product can fall back or carry that atom off, or where the whole molecule, if it ignored its neighbours, would fill most sites but leaves within a second, as the further step that uses that state up takes a second or no time. Where r²SCAN+rVV10 has a by-product leave within that second, its calculated exit is the further step, and gives no range. By our own criterion the inhibitor stays where a lone molecule takes the layer's form within 100 s at 100 Pa, and then can't return to the gas within a second. A form that loses an H to a metal, or an acidic one to a bare metallic nitride's N or a metal's adsorbed O (whose hop to the metal is assumed), stays instead unless it's over 0.2 eV uphill in free energy, with that H adsorbed or gone as H₂ at 0.1 Pa, and always where we lack the H's energy. The layer is then taken to be complete, unless heat removes one of its molecules, or takes one over the top of a scission on a metal (other than a β hydrogen's), within a second, which may only thin it, and the precursor then has no rate. Nor has it where a form that wouldn't last crosses such a top, or loses one of two fragments other than H, sooner than it returns to the gas. Otherwise, where no form stays the surface is taken to be clean, though a few molecules may still break there, and where only another form does, whose layer wasn't calculated, the precursor has no rate. A layer is full by our own cut-off on what a further molecule gains, and a missing molecule's site is as it was before the inhibitor came. Further bonds, cross-links and reactions of a molecule's leftover ligands are left out, and only a few sorts of loss were searched. A form that has given off a by-product is assumed not to return, though on a hydroxylated oxide it might, by taking a neighbouring OH's proton.", "the_inhibitor's_fate": {"W(110)": {"note": "These leave out a possible way of decomposing, which wasn't searched.", "r²SCAN+rVV10": ["thins or decomposes", "thins or decomposes", "thins or decomposes"], "rev-vdW-DF2": ["thins or decomposes", "thins or decomposes", "thins or decomposes"], "optB88-vdW": ["thins or decomposes", "thins or decomposes", "thins or decomposes"]}, "Si₃N₄": {"r²SCAN+rVV10": ["reacts too slowly to stay", "reacts too slowly to stay", "reacts too slowly to stay"], "rev-vdW-DF2": ["reacts too slowly to stay", "reacts too slowly to stay", "reacts too slowly to stay"], "optB88-vdW": ["reacts too slowly to stay", "reacts too slowly to stay", "reacts too slowly to stay"], "HSE06-D3(BJ)": ["reacts too slowly to stay", "reacts too slowly to stay", "reacts too slowly to stay"], "ωB97M-V": ["reacts too slowly to stay", "reacts too slowly to stay", "reacts too slowly to stay"]}}, "log10_of_the_precursor's_uptake_on_W(110)_over_that_on_Si₃N₄": {"without the inhibitor": {"r²SCAN+rVV10": [0.8, 2.3, 3.5], "rev-vdW-DF2": [3.5, 4.9, 5.8], "optB88-vdW": [0.3, 1.9, 3.3], "spread": [3.2, 3.0, 2.5]}}, "at_250_C": {"the inhibitor": "By r²SCAN+rVV10, on W(110) the inhibitor thins or decomposes, and on Si₃N₄ it reacts too slowly to stay. On W(110) heat breaks up a better-held molecule of the layer in very roughly 10^-6 s (C₃H₉Si* → CH₃* + C₂H₆Si*, +0.5 eV), though its fragments may rejoin. What that leaves can differ from the calculated gap.", "without the inhibitor": "By r²SCAN+rVV10, on W(110) the precursor binds by 4.0 eV and stays, and is assumed to be taken up at every collision, which is an upper limit, as any barrier on its way in is left out. On Si₃N₄ the precursor is taken up by reacting (N–H* + Hf(NMe₂)₄ → N–Hf(NMe₂)₃* + HNMe₂), at about 10^2 s⁻¹. Its calculated uptake is at least tenfold faster on W(110) by all 3 methods. It's over 1 s⁻¹ on both by r²SCAN+rVV10 and optB88-vdW."}}, "run_times": {"about": "Measured hours of all the calculations that this pair draws on, most of which other records share. A card is a GPU.", "programs": ["dft", "dft", "PET-MAD-S 1.6.0", "simple-dftd3 1.7"], "r²SCAN+rVV10": {"core_hours": 1153.25}, "rev-vdW-DF2": {"core_hours": 158.47}, "optB88-vdW": {"core_hours": 145.5}, "HSE06-D3(BJ)": {"core_hours": 0.26, "card_hours": 0.1}, "ωB97M-V": {"core_hours": 0.62, "card_hours": 0.18}, "searches, and other runs": {"core_hours": 383.44, "card_hours": 0.19}}}